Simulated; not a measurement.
{"formula": "Ba4MgAg", "space_group": "P4/mmm", "property": "optical response and colour of a metal", "method": {"name": "r²SCAN", "program": "dft", "known_error": "In our tests on 21 metals, its reflectance near 633 nm missed the measured one by 4 percentage points in the median, but by 19 to 28 in copper, TiN and AuAl₂, and in an earlier test by 38 in VN."}, "notes": ["The spectrum is that of independent particles, without local fields or spin–orbit coupling. The free electrons' damping isn't calculated, but taken as 0.1 eV. The transitions between bands are smeared by 0.1 eV, and their lifetimes, which would smooth peaks and dips, are left out.", "A reflectance is a flat surface's at normal incidence, and the colour is that of its mirror reflection in daylight. They and ε are means over polarisations. The film is free-standing and has that mean ε, and the sunlight is AM1.5G. The sphere is far smaller than the wavelength, and a value for a range is a mean over photon energy. The dip is the lowest clear local minimum from 390 to 750 nm, and its place is only rough.", "These are the figures of the magnetic order that is given, and can change much with that order. The plasma energy and colour can be far off if the moments are false.", "The lowest plasmon is taken as the first energy at which ε₁ rises through zero with an ε₂ under 2, or under 5 if that zero is sharp. The strongest peak of energy loss can lie far higher.", "The remaining notes are on the crystal's structure and ground state.", "r²SCAN can give a metal moments that are too large, or that the real one lacks, and can choose the wrong order."], "caution": "The crystal's structure or ground state is in some doubt; see the notes after the results.", "values": {"unscreened_plasma_energy_of_free_electrons_eV": 2.45, "least_unscreened_plasma_energy_over_polarisations_eV": 1.18, "polarisation_of_plasmon_and_onset": "across c", "lowest_plasmon_eV": 7.48, "interband_onset_eV": null, "reflectance_percent": {"450 nm": 42, "550 nm": 44, "633 nm": 48, "650 nm": 50}, "permittivity_at_633_nm": {"ε1": -3.0, "ε2": 7.2}, "dip_in_reflectance": {"wavelength_nm": 510, "reflectance_percent": 38}, "interband_ε2": {"0.5 eV": 31, "0.75 eV": 26, "1 eV": 28, "1.25 eV": 24, "1.5 eV": 14, "2 eV": 7.1, "3 eV": 6.1, "5 eV": 2.4}, "plasmonic_quality_−ε1/ε2_at_633_nm": 0.42, "colour_CIELAB": {"L*": 72, "a*": 5, "b*": 1, "C*": 5}, "sunlight_absorbed_by_an_opaque_piece_percent": 47, "daylight_through_a_10_nm_film_percent": 50, "width_of_hyperbolic_range_eV": 0.0, "absorption_of_a_small_sphere_in_water_um2_per_um3": {"400 to 700 nm": 35, "700 to 1350 nm": 8.6}, "mean_interband_ε2_from_800_to_2500_nm": 24}, "structure": {"cell": {"a": 4.221, "c": 15.978}, "sites": [["Ba", "2g", 0, 0, 0.3788], ["Ba", "2h", 0.5, 0.5, 0.1411], ["Mg", "1a", 0, 0, 0], ["Ag", "1d", 0.5, 0.5, 0.5]], "relaxed_in": "r²SCAN", "starting_structure": "a calculated one from the Alexandria database"}, "ground_state": {"method": "r²SCAN", "program": "dft", "energy_above_hull_meV_per_atom": 12, "magnetic_order": "ferromagnetic", "kind_of_order_is_decided_in_this_method": false}, "notes_on_the_results": {"notes": ["The free electrons' plasma energy is 2.45 eV (2.9 across c and 1.2 along c). The plasmon is given for light polarised across c, where the crystal conducts best. With the transitions between bands, the lowest plasmon lies at 7.48 eV, where that polarisation's ε₁ rises through zero and ε₂, with the free electrons' part, is 0.56. By axis, the lowest plasmons are: 7.48 eV across c and 6.65 eV (a zero at 2.42 eV is too damped) along c.", "For light polarised across c, the ε₂ of the transitions between bands is already over 1 at 0.3 eV, the lowest energy that is looked at, so no onset is given. A clear window, in which it stays under 1 just above the plasmon, is looked for only where the plasmon lies under 5 eV.", "Between 0.5 and 5 eV, a small sphere of it in water absorbs with its most prominent peak at 4.04 eV, where its cross-section for each volume is 110 μm² per μm³ and ε is −1.9 + 2.8i for the polarisation that absorbs most. The sphere's plasmon needs ε₁ near −3.5 and a small ε₂.", "From 0.3 eV, the lowest energy that is looked at, to 1.19 eV, ε₁ is negative for one polarisation and positive for another, and that is the widest of several such stretches. But to count as hyperbolic it has to be larger in size than ε₂ in both, and no such range is 0.05 eV wide. Within that stretch it comes nearest at 0.30 eV, where ε is −56 + 58i across c and 32 + 58i along c.", "The remaining notes are on the crystal's structure and ground state.", "The magnetic order is undecided, since no order with opposed spins was tried."]}, "run_times": {"this_property": ["r²SCAN single point with independent-particle optics (6 atoms, 288 k-points, 131 bands, k·p interpolation between the k-points, spin-polarised): 3.1 min on 4 vCPUs (AMD EPYC)."]}}